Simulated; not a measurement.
{"formula": "HgI2Cl", "space_group": "P1", "property": "refractive index and optical absorption", "method": {"name": "r²SCAN+rVV10 by independent particles, moved to HSE06's gap, without excitons, local fields, phonons or spin–orbit coupling", "program": "dft", "known_error": "In our tests on three crystals of molecules or rare-gas atoms the refractive index was 6 to 9% too high, partly because their relaxed cells are denser than the measured ones."}, "notes": ["Local fields, which are strong in a molecule or a molecular ion, would lower the index most along its bonds, and can halve the birefringence. If p, d or f levels of Hg and I form a band edge, spin–orbit coupling mixes them, which can brighten a weak or forbidden transition, though not one that parity forbids, and can shrink the spread between polarisations.", "The onsets rest on HSE06's gap, which is too narrow in such crystals, and leave out excitons, which lower a real edge and so take back much of that error, or reverse it. In our two tests, that gap lay 0.3 and 0.4 eV above the measured edge of absorption.", "Coordinates of k are in the reciprocal axes of the conventional cell.", "The remaining notes are on the crystal's structure and ground state.", "In a crystal of molecules, the gap in r²SCAN+rVV10 was typically 35 to 45% narrower than by G₀W₀ in our tests.", "With spin–orbit coupling a gap in r²SCAN+rVV10 is usually too narrow, so it needn't be nearer the real one than the gap without."], "caution": "Some of these results are doubtful; see the notes after them.", "structure": {"cell": {"a": 6.689, "b": 7.093, "c": 7.274, "alpha": 64.09, "beta": 73.97, "gamma": 69.17}, "sites": [["Hg", "1a", 0, 0, 0], ["Hg", "1a", 0.3905, 0.4131, 0.8241], ["I", "1a", 0.3678, 0.8289, 0.613], ["I", "1a", 0.5077, 0.3645, 0.3336], ["I", "1a", 0.9307, 0.4178, 0.7835], ["I", "1a", 0.9012, 0.0854, 0.4526], ["Cl", "1a", 0.0386, 0.6274, 0.1833], ["Cl", "1a", 0.4895, 0.0326, 1.0077]], "relaxed_in": "r²SCAN+rVV10", "starting_structure": "a calculated one from the Alexandria database"}, "values": {"refractive_index_at_long_wavelengths": 2.29, "electronic_permittivity": 5.34, "refractive_index_at_589_nm": 2.49, "refractive_index_at_589_nm_by_polarisation": {"at 19° from c": 1.99, "at 36° from b": 2.37, "at 46° from a": 3.11}, "birefringence_at_long_wavelengths": 0.807, "birefringence_at_589_nm": 1.129, "abbe_number": 6.7, "onset_of_direct_absorption_at_1_per_μm_eV": 2.8, "onset_above_band_gap_eV": 0.13, "onset_of_direct_absorption_at_10_per_μm_eV": 3.22, "direct_absorption_at_589_nm_per_μm": 0, "efficiency_of_an_ideal_solar_cell_0.5_μm_thick_by_direct_absorption_percent": 6.7}, "ground_state": {"method": "r²SCAN+rVV10", "program": "dft", "energy_above_hull_meV_per_atom": 28, "magnetic_order": "none"}, "notes_on_the_results": {"notes": ["Every transition is moved up by 0.67 eV, which makes the least direct gap 2.79 eV, as in HSE06. The band gap in HSE06 is 2.68 eV, and without phonons nothing is absorbed between the two.", "The transition across r²SCAN+rVV10's least direct gap, at a point near k = (0.19, 0, 0.12), is weak: its Kane energy 2|p|²/m is 0.24 eV, as a mean over polarisations. The first transition at that point whose mean Kane energy is 1 eV or more lies 0.53 eV higher.", "Some polarisation reaches 1 per μm at 2.79 eV, and at 3.17 eV all of them do, a spread of 0.38 eV. The first polarisation lies at 32° from a and the last at 17° from c, 90° apart.", "Up to 10 eV, the mean ε₂, smoothed by 0.1 eV, has peaks of 11 at 3.5 eV, 8.2 at 6.5 eV and 3.7 at 9.7 eV.", "The mean indices, the absorption, its onsets and the efficiency are from n and k averaged over the three principal polarisations, whose permittivities are the eigenvalues of the complex tensor. The electronic permittivity is the mean of those eigenvalues in the static limit, and so needn't be the mean index squared.", "Sunlight (AM1.5G) offers 4.2 mA/cm² above the band gap of 2.68 eV, of which a film 500 nm thick on a mirror, with no reflection at its front, absorbs 3.1 by direct transitions. With only the radiative loss of a perfect absorber with that gap, a film's efficiency would be 6.7%.", "Spin–orbit coupling, which is left out, narrows the least direct gap by 0.25 eV, and may move the onsets by as much. The Abbe number would be lower, with the edge so near to blue light.", "The remaining notes are on the crystal's structure and ground state.", "The crystal's relaxation moved far from the starting structure."]}, "run_times": {"this_property": ["HSE06 single point with band energies (8 atoms, 36 k-points, bands at 10 k-points): 66 s on 16 vCPUs (Intel Xeon).", "r²SCAN+rVV10 single point with independent-particle optics (8 atoms, 64 k-points, 111 bands, k·p interpolation between the k-points): 2.4 min on 4 vCPUs (Intel Xeon).", "r²SCAN+rVV10 single point with independent-particle optics (8 atoms, 64 k-points, 1 k-point for the optics, 17 empty bands): 1.8 min on 4 vCPUs (Intel Xeon).", "Together these used 34 vCPU-minutes."]}}